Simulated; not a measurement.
{"series": "A surface atom takes its neighbour's end group and leaves with two (the surface: Si(100)-(2×1), with one X on each dimer atom; the site: 1; the atom's end groups: X; the atom's bonds to the solid: 3; the atom's replaced neighbours: 3 Ge; the group that moves: X)", "what_changes": "the halogen X", "about": "These values are gathered from the members' own records, and the series may have further members that aren't given here. A pair of members is compared in the methods that have both. The methods disagree on it if two put it in opposite orders, each by more than any stated margin, and it's otherwise too close to tell if one is within that margin. Signs are counted likewise. A percentage is null where the mean size is within the margin. Agreement between methods doesn't show that they're right.", "quantities": [{"quantity": "the largest rise on the whole way from the reactants to the products, any desorption included, in eV", "methods_and_checks": ["Plane-wave PAW DFT on slabs in the DFT code, with no zero-point terms. A learned potential proposed the structures, r²SCAN+rVV10 converged them, and any other method is a single point on those. Against seven measured activation energies of eliminations from silanes, halodisilanes and germanes in the gas, r²SCAN+rVV10 with zero-point terms was off by 0.18 eV on average (8%), and missed our mark on the changes between like reactions (0.28 eV off, or about 100% of their mean size). On those molecules ωB97M-V (7%) and CCSD(T) (5%) met our marks. Taking SiF₂, SiCl₂, GeCl₂ or GeBr₂ out of a whole dimer on a perfect (100) terrace needed about twice the energy that their measured desorption temperatures imply (2.1 eV or 93% more, for an assumed prefactor of 10¹⁴ per second), which missed our mark, so a real face probably loses them by another route. RPBE has no dispersion term, so can put a state that dispersion binds, as it does a large adsorbed molecule, far too high. The methods' agreement is therefore also counted without it."], "members": [{"member": "F", "note": "Its own record lists a doubt.", "r²SCAN+rVV10": 3.16, "HSE06-D3(BJ)": 3.17, "rev-vdW-DF2": 2.3, "RPBE": 2.29}, {"member": "Cl", "note": "Its own record lists a doubt.", "r²SCAN+rVV10": 4.34, "HSE06-D3(BJ)": 4.53, "rev-vdW-DF2": 3.5, "RPBE": 3.42}], "agreement": {"margin": 0.03, "all methods but RPBE": {"on_each_member's_sign": {"agree": 2, "disagree": 0}, "on_each_pair's_order": {"agree": 1, "disagree": 0}}, "all methods": {"on_each_member's_sign": {"agree": 2, "disagree": 0}, "on_each_pair's_order": {"agree": 1, "disagree": 0}}, "HSE06-D3(BJ) against r²SCAN+rVV10": {"on_each_member's_sign": {"agree": 2, "disagree": 0}, "on_each_pair's_order": {"agree": 1, "disagree": 0}, "mean_difference": 0.1, "mean_absolute_difference_as_percent_of_the_mean_size": 2.7, "mean_absolute_difference_in_changes_between_members_as_percent_of_their_mean_size": 15.3}, "rev-vdW-DF2 against r²SCAN+rVV10": {"on_each_member's_sign": {"agree": 2, "disagree": 0}, "on_each_pair's_order": {"agree": 1, "disagree": 0}, "mean_difference": -0.85, "mean_absolute_difference_as_percent_of_the_mean_size": 22.7, "mean_absolute_difference_in_changes_between_members_as_percent_of_their_mean_size": 1.7}, "RPBE against r²SCAN+rVV10": {"on_each_member's_sign": {"agree": 2, "disagree": 0}, "on_each_pair's_order": {"agree": 1, "disagree": 0}, "mean_difference": -0.895, "mean_absolute_difference_as_percent_of_the_mean_size": 23.9, "mean_absolute_difference_in_changes_between_members_as_percent_of_their_mean_size": 4.2}}}, {"quantity": "the reaction energy, in eV", "methods_and_checks": ["Plane-wave PAW DFT on slabs in the DFT code, with no zero-point terms. A learned potential proposed the structures, r²SCAN+rVV10 converged them, and any other method is a single point on those. Against seven measured activation energies of eliminations from silanes, halodisilanes and germanes in the gas, r²SCAN+rVV10 with zero-point terms was off by 0.18 eV on average (8%), and missed our mark on the changes between like reactions (0.28 eV off, or about 100% of their mean size). On those molecules ωB97M-V (7%) and CCSD(T) (5%) met our marks. Taking SiF₂, SiCl₂, GeCl₂ or GeBr₂ out of a whole dimer on a perfect (100) terrace needed about twice the energy that their measured desorption temperatures imply (2.1 eV or 93% more, for an assumed prefactor of 10¹⁴ per second), which missed our mark, so a real face probably loses them by another route. RPBE has no dispersion term, so can put a state that dispersion binds, as it does a large adsorbed molecule, far too high. The methods' agreement is therefore also counted without it."], "members": [{"member": "F", "note": "Its own record lists a doubt.", "r²SCAN+rVV10": 3.16, "HSE06-D3(BJ)": 3.17, "rev-vdW-DF2": 2.3, "RPBE": 1.87}, {"member": "Cl", "note": "Its own record lists a doubt.", "r²SCAN+rVV10": 4.34, "HSE06-D3(BJ)": 4.53, "rev-vdW-DF2": 3.5, "RPBE": 2.61}], "agreement": {"margin": 0.03, "all methods but RPBE": {"on_each_member's_sign": {"agree": 2, "disagree": 0}, "on_each_pair's_order": {"agree": 1, "disagree": 0}}, "all methods": {"on_each_member's_sign": {"agree": 2, "disagree": 0}, "on_each_pair's_order": {"agree": 1, "disagree": 0}}, "HSE06-D3(BJ) against r²SCAN+rVV10": {"on_each_member's_sign": {"agree": 2, "disagree": 0}, "on_each_pair's_order": {"agree": 1, "disagree": 0}, "mean_difference": 0.1, "mean_absolute_difference_as_percent_of_the_mean_size": 2.7, "mean_absolute_difference_in_changes_between_members_as_percent_of_their_mean_size": 15.3}, "rev-vdW-DF2 against r²SCAN+rVV10": {"on_each_member's_sign": {"agree": 2, "disagree": 0}, "on_each_pair's_order": {"agree": 1, "disagree": 0}, "mean_difference": -0.85, "mean_absolute_difference_as_percent_of_the_mean_size": 22.7, "mean_absolute_difference_in_changes_between_members_as_percent_of_their_mean_size": 1.7}, "RPBE against r²SCAN+rVV10": {"on_each_member's_sign": {"agree": 2, "disagree": 0}, "on_each_pair's_order": {"agree": 1, "disagree": 0}, "mean_difference": -1.51, "mean_absolute_difference_as_percent_of_the_mean_size": 40.3, "mean_absolute_difference_in_changes_between_members_as_percent_of_their_mean_size": 37.3}}}]}